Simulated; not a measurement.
{"formula": "NbNiIr2", "space_group": "P4/mmm", "property": "Mössbauer parameters", "of": {"nucleus": "193Ir"}, "method": {"name": "r²SCAN", "program": "dft", "known_error": "These runs use the DFT code's usual PAW data, as the ground state did."}, "notes": ["The hyperfine field rests on the calculated magnetic order, leaves out its orbital and dipolar parts, which can be as large, and isn't given as a value. It has hardly been tested at this nucleus, and may be several times off.", "Spin–orbit coupling is left out, which can move the gradients at and beside Ir. In our tests it moved some heavy elements' by next to nothing, and Bi's in Bi₂Se₃ by over half.", "The gradients are those of the magnetic state, whose order, uneven filling of the orbitals or slight distortion can give a site a gradient or an asymmetry that the structure's symmetry forbids.", "The remaining notes are on the crystal's structure and ground state.", "r²SCAN can give a metal moments that are too large, or that the real one lacks, and can choose the wrong order."], "values": {"sites": {"Ir": {"isomer_shift_mm_per_s": 0.81, "quadrupole_splitting_mm_per_s": 2.12, "Vzz_1e21_V_per_m2": 13.7, "asymmetry": 0.17, "Vzz_axis": "along c", "contact_hyperfine_field_T": null}}}, "structure": {"cell": {"a": 3.89, "c": 3.719}, "sites": [["Nb", "1a", 0, 0, 0], ["Ni", "1c", 0.5, 0.5, 0], ["Ir", "2e", 0, 0.5, 0.5]], "relaxed_in": "r²SCAN", "starting_structure": "a calculated one from the Alexandria database"}, "ground_state": {"method": "r²SCAN", "program": "dft", "energy_above_hull_meV_per_atom": 51, "magnetic_order": "ferromagnetic"}, "notes_on_the_results": {"notes": ["The parameters are for atoms at rest. Velocities are for the γ ray of 73 keV. The splitting has the sign of eQVzz, for the ground level's tabulated quadrupole moment Q of +751 mb (Stone, IAEA, INDC(NDS)-0833, 2021).", "At Ir the calculation gives a contact hyperfine field of −17.5 T, counted as positive along the crystal's net spin moment.", "By Löwdin's projections in the DFT code, Ir's d orbitals hold 7.97 electrons, and dxy + dx²−y² − (dxz + dyz)/2 − dz² is −0.05, with z along the axis of Vzz. These counts move charge from anions to cations, so they compare only between sites with like neighbours, and to about 0.03 electron. A positive imbalance makes Vzz more positive, but uneven p orbitals, which aren't counted, often outweigh it.", "The isomer shift is against Ir metal, from the density at the nucleus by a straight line that is fitted to the measured shifts of 7 sites. So few sites make the known error itself unsure, and five of them are complex ions, which we calculated in salts of our own choice."]}, "run_times": {"this_property": ["r²SCAN single point with electric field gradients (4 atoms, 16,800 k-points, spin-polarised): 53 s on 16 vCPUs (Intel Xeon).", "r²SCAN single point with electric field gradients on a coarser k-mesh as a check (4 atoms, 6,750 k-points, spin-polarised): 2.1 min on 4 vCPUs (Intel Xeon).", "r²SCAN single point (4 atoms, 3,718 k-points, spin-polarised): 2.3 min on 4 vCPUs (Intel Xeon).", "Together these used 32 vCPU-minutes."]}}